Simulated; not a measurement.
{"formula": "LiCrO2", "space_group": "Fd-3m", "property": "relaxed structure and formation energy", "method": {"name": "r²SCAN+U (U = 1 eV on Cr)", "program": "dft", "known_error": "On oxides and halides with a U in our tests, it missed measured formation enthalpies by 0.03 eV per atom and volumes by 1% on average. Its competing phases and elements may have used any of our builds. Put on one zero, their energies agreed within 0.13 meV per atom in nine of ten, but about one magnetic run in fifty ended in another state."}, "notes": ["A learned potential took the relaxation's first steps, and DFT finished it. No distortion of lower symmetry was looked for, except any that an order of spins or orbitals brings, so the crystal may be unstable against one.", "The hull is built from a list of measured and predicted phases of these elements, in the same method. Most of those were relaxed by a learned potential and then loosely by DFT, which in a few left the potential's cell as it was.", "The energies of the metals with a U, and of O₂, F₂ and Cl₂, each have a shift that is fitted to measured formation enthalpies.", "The formation energy is relative to bcc Li, Cr's fitted energy and O₂'s fitted energy.", "The relaxed crystal is itself among the listed phases, one from the Materials Project.", "Its gap is called direct or indirect in the zone of the magnetic cell, which is twice as large as the crystal's primitive cell and folds its bands.", "In our tests on oxides, the gap in r²SCAN with a U missed measured ones by 0.5 eV on average, and was about as often too wide as too narrow.", "r²SCAN+U can choose the wrong magnetic order, or give one to a crystal that really has none."], "caution": "Some of these results are doubtful; see the notes after them.", "structure": {"origin_choice": 2, "cell": {"a": 8.229}, "sites": [["Li", "16c", 0, 0, 0], ["Cr", "16d", 0.5, 0.5, 0.5], ["O", "32e", 0.2574, 0.2574, 0.2574]], "relaxed_in": "r²SCAN+U (U = 1 eV on Cr)", "before_relaxation": {"source": "a calculated one from the Open Quantum Materials Database", "space_group": "Fd-3m", "origin_choice": 2, "cell": {"a": 8.309}, "sites": [["Li", "16c", 0, 0, 0], ["Cr", "16d", 0.5, 0.5, 0.5], ["O", "32e", 0.2571, 0.2571, 0.2571]]}}, "values": {"formation_energy_eV_per_atom": -2.409, "energy_above_hull_meV_per_atom": 0, "band_gap_eV": 3.43, "gap_is_direct": true, "least_direct_gap_eV": 3.43, "density_g_per_cm3": 4.34, "volume_Å3_per_atom": 8.71, "magnetic_order": "antiferromagnetic", "kind_of_order_is_decided_in_this_method": true, "net_moment_μB_per_formula_unit": 0.0, "dimensions_of_bonding": 3, "is_polar": false, "nearest_neighbours_Å": {"Cr–O": 2.0, "Li–O": 2.12}, "neighbours": {"Li": "6 O at 2.12 Å [LiO₆ octahedron, angles 87 to 93°]", "Cr": "6 O at 2.00 Å [CrO₆ octahedron, angles 86 to 94°]", "O": "3 Cr at 2.00 Å and 3 Li at 2.12 Å"}, "shortest_distances_of_other_pairs_Å": {"Li–Li": 2.91, "Li–Cr": 2.91, "Cr–Cr": 2.91}, "lowest_mixture_of_other_formulas": [{"formula": "Li7Cr5O12", "space_group": "C2/m", "share_of_atoms": 0.545, "formation_energy_eV_per_atom": -2.319, "structure_is_by_analogy": true}, {"formula": "Li4Cr5O10", "space_group": "P-1", "share_of_atoms": 0.432, "formation_energy_eV_per_atom": -2.331, "structure_is_from": "the Materials Project"}, {"formula": "Cr", "share_of_atoms": 0.023}], "energy_above_that_mixture_meV_per_atom": -138}, "measured": ["Measured on LiCrO2 (R-3m): volume 8.76 Å³/atom (diffraction)."], "notes_on_the_results": {"notes": ["Through its 6 O, Li shares edges with 6 Li and 6 Cr, and corners with 6 Cr. Through its 6 O, Cr shares edges with 6 Li and 6 Cr, and corners with 6 Li.", "Another structure of this formula, a measured one (COD 1532839) in space group R-3m, lies 1 meV per atom below the crystal, which counts as a tie, and has nearly the same volume.", "The lowest calculated mixture of competing phases rests on the fitted energy of Cr, with which that metal's compounds are usually off by 0.1 eV for each of its atoms, and seldom by over 0.3. Alloys and other metal-rich compounds of Cr are left out in r²SCAN+U, and one of them might lower the mixture.", "In its magnetic order, a distortion strains the crystal by up to 0.3% and shifts atoms by up to 0.01 Å, which is averaged out in the structure that is given.", "Occupations of the d shells' natural orbitals, out of 1 for each spin, with U = 1 eV on Cr: Cr, majority 0.99, 0.98 × 2, 0.31 × 2 and minority 0.25, 0.24, 0.10 × 3."]}, "run_times": {"relaxation_and_ground_state": ["The learned potential PET-OMat, first guess at the structure, which DFT may not use (16 atoms): 8 s on 4 vCPUs (AMD EPYC).", "r²SCAN+U single point, 9 runs: from 6 s (16 atoms, 4×4×4 k-mesh, light settings) to 30 s (32 atoms, 32 k-points, spin-polarised, light settings) on 4 vCPUs (Intel Xeon), summing to 2.7 min.", "r²SCAN+U single point (32 atoms, 150 k-points, spin-polarised): 23 s on 16 vCPUs (Intel Xeon).", "r²SCAN+U relaxation (16 atoms, 4×4×4 k-mesh, spin-polarised, 5 steps): 21 s on 4 vCPUs (Intel Xeon).", "r²SCAN+U relaxation (32 atoms, 36 k-points, spin-polarised, 5 steps): 16 s on 16 vCPUs (AMD EPYC).", "r²SCAN+U single point with band energies, 3 runs (32 atoms, 150 k-points, spin-polarised): from 21 s (bands at 19 k-points) to 42 s (bands at 65 k-points) on 16 vCPUs (Intel Xeon), summing to 94 s.", "Together these used 48 vCPU-minutes."]}}